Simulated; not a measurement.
{"formula": "Ca2FeN2", "space_group": "C2/m", "property": "surface energy and band edges", "of": {"face": "(2 0 -1)", "termination": "Ca, with CaN2 at 0.39 Å beneath it as cut"}, "method": {"name": "r²SCAN on a slab, with HSE06 for the band edges that are marked so", "program": "dft", "known_error": "Magnets with a gap are untested, and on ten faces of other crystals ionisation energies were on average 0.8 eV too low in r²SCAN and 0.4 eV off in HSE06, and up to 1.7 and 1.1 too low."}, "notes": ["The slab was started in the crystal's magnetic order, and no other was tried at the face.", "The band edges are the crystal's own, and leave out the face's states in the gap.", "The moments are sizes, for each element's outermost atoms, however deep those lie. Each is within a sphere whose radius is about 0.4 of its atom's shortest bond, so a change in that bond at the face changes the value by that alone.", "The cut breaks 13.2 Ca–N (2.32 to 2.72 Å) bonds per nm², for the two new faces together.", "The slab's atoms weren't shaken in DFT, so any distortion that orders the orbitals at the face may have been missed. In our tests with a U on six faces whose ions have a choice of orbitals, shaking lowered two surface energies, by 12 and 23%.", "The slab is bare and stoichiometric. A learned potential (PET-OMat) chose its cut and starting positions, from which r²SCAN relaxed it, with its middle held. A reconstruction may have been missed.", "The remaining notes are on the crystal's structure and ground state.", "r²SCAN can choose the wrong magnetic order, or give one to a crystal that really has none."], "caution": "The crystal's structure or ground state is in some doubt; see the notes after the results.", "structure": {"cell": {"a": 10.835, "b": 4.957, "c": 6.778, "beta": 121}, "sites": [["Ca", "4i", 0.0393, 0, 0.2653], ["Ca", "4i", 0.3222, 0, 0.907], ["Fe", "4i", 0.3706, 0, 0.376], ["N", "4i", 0.1876, 0, 0.1117], ["N", "4i", 0.4797, 0, 0.698]], "relaxed_in": "r²SCAN", "starting_structure": "a calculated one from the Materials Project", "slab": {"atoms": 60, "thickness_A": 15.4, "surface_cell": {"a": 4.96, "b": 12.24, "gamma": 90.0}}}, "values": {"surface_energy_J_per_m2": 0.83, "ionisation_energy_eV": 2.13, "electron_affinity_eV": 1.49, "ionisation_energy_hse06_eV": 2.66, "electron_affinity_hse06_eV": 1.24, "gap_at_face_eV": 0.49, "empty_surface_states_below_conduction_bottom_eV": 0.15, "tensile_surface_stress_averaged_over_directions_N_per_m": 1.3, "outer_atoms_move_out_from_slab_middle_A": {"Ca": 0.06}, "moment_within_spheres_of_topmost_atoms_μB": {"Fe": 2.66}, "their_moment_within_spheres_in_the_crystal_μB": {"Fe": 2.59}}, "ground_state": {"method": "r²SCAN", "program": "dft", "energy_above_hull_meV_per_atom": 0, "magnetic_order": "antiferromagnetic"}, "notes_on_the_results": {"notes": ["The remaining notes are on the crystal's structure and ground state.", "Without a U, the gap in r²SCAN of a compound with moments on an open d shell can be several times too narrow."]}, "run_times": {"this_property": ["The learned potential PET-OMat, first guess at the structure, which DFT may not use (20 atoms): 9 s on 4 vCPUs (AMD EPYC).", "The learned potential PET-OMat, screening and relaxations of candidate slabs, 5 runs: from 11 s (at most 96 atoms) to 3.5 min (at most 96 atoms, 12 faces) on 16 vCPUs, summing to 8.0 min.", "r²SCAN relaxation in a fixed cell, 8 runs (spin-polarised, cell with vacuum): from 20 s (20 atoms, 25 k-points, 6 steps) to 6.3 min (160 atoms, 6 k-points, 6 steps) on 16 vCPUs (AMD EPYC), summing to 13 min.", "r²SCAN single point, 13 runs (spin-polarised): from 15 s (20 atoms, 36 k-points, cell with vacuum) to 3.5 min (160 atoms, 9 k-points, cell with vacuum) on 16 vCPUs (AMD EPYC), summing to 13 min.", "r²SCAN single point, 2 runs (20 atoms, 16 k-points, spin-polarised, cell with vacuum): 23 to 38 s each on 4 vCPUs (AMD EPYC).", "r²SCAN single point with band energies, 5 runs (spin-polarised): from 14 s (20 atoms, 100 k-points, bands at 1 k-point) to 8.3 min (160 atoms, 9 k-points, bands at 14 k-points, cell with vacuum) on 16 vCPUs, summing to 18 min.", "r²SCAN single point with band energies (20 atoms, 24 k-points, bands at 1 k-point, spin-polarised): 18 s on 4 vCPUs (AMD EPYC).", "HSE06 single point with band energies (20 atoms, 24 k-points, bands at 4 k-points, spin-polarised): 63 s on 16 vCPUs (AMD EPYC).", "HSE06 single point, 3 runs (spin-polarised, cell with vacuum): from 17 min (20 atoms, 16 k-points) to 68 min (40 atoms, 8 k-points) on 16 vCPUs (AMD EPYC), summing to 1.7 h.", "HSE06 single point, out of memory (100 atoms, 4 k-points, spin-polarised, cell with vacuum): 66 s on 16 vCPUs (AMD EPYC).", "Together these used 42 vCPU-hours.", "These runs were for 4 cuts of its faces together."]}}